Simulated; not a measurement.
{"step": "NH3* → NH2* + H*", "covered_by": "dmpd*, 2 in the cell, or 1.2 a nm²", "abbreviations": {"dmpd": "2,4-dimethylpentadienyl, C7H11"}, "face": "Ru(10-15)", "about": "Part of a network of reactions for the thermal atomic layer deposition of Ru on itself. The slab was cut from the crystal at rev-vdW-DF2's lattice (a = 2.711, c = 4.276 Å), and is 7.2 Å thick, with its lowest 50% of atoms held. It has narrow (0001) terraces, between steps of both close-packed sorts. In rev-vdW-DF2's tests of this slab with Cl, CO and an adatom, a finer k-mesh than the energies' moved an energy of adsorption by up to 0.01 eV (0.6%), a wider cell (where the site was the same) by 0.01 eV (0.6%), and more held layers by 0.13 eV (7.0%), where the percentages are of those energies' mean size.", "method": "Plane-wave PAW DFT in our DFT code. rev-vdW-DF2 made the structures and vibrations, from starts that learned potentials proposed, and r²SCAN+rVV10, optB88-vdW and RPBE are single points on those structures. optB88-vdW is close kin to rev-vdW-DF2, so their agreement shows little. RPBE has no dispersion, so it binds large fragments too weakly, to the slab and to each other. A star marks what is adsorbed. Energies are electronic, with no zero-point energy unless they say so. PET-MAD ran with D3 dispersion. The slab is Ru100, with its lowest 50 atoms held, in a cell of 1.69 nm² by 25 Å, with a dipole correction. Its k-mesh is 2×2 shifted for structures and 2×2 shifted for energies, which are extrapolated from a Gaussian smearing of 0.2 eV. Each energy had a search for lower electronic states. rev-vdW-DF2's also tested for a magnet, and the other methods have spin only where it found one. In a bond or a structure the slab's atoms are marked (s) and the layer's (l), and z is from the slab's highest atom under the layer alone. Atoms count as bonded within 1.22 times the sum of their covalent radii plus 0.1 Å, and hollows of different stacking aren't told apart. Wavenumbers are with the slab held still, so by the reduced mass the stretch of a bond to one of its atoms is too low, by up to about half where that atom is much the lighter. The layer is held still too, so the stretch of a heavy atom's bond to one of its light atoms can be several times too low. The layer's copies are spectators, and whatever the equation names is added to them. Every structure has that same count, which stay whole on the slab but are arranged anew, and its energy is taken against the layer alone, as its own search arranged it, which needn't be the lowest way. What is added can squeeze the spectators into the rest of a small cell, which can cost more than on a wide face at this coverage. Only a metal atom that is added, bare or in a complex, may bond to spectators, and not if one of its ligands is their like. Any other bond to one counts as another species, and so as another step. Whether such a layer would form, or last at a process's temperature, isn't tested here. Each reactant and product is at its lowest found, in a cell of its own with the whole layer.", "the_layer_alone_in_rev-vdW-DF2": {"copies_by_their_bonds": {"C to 1 Ru (×3); C to 2 Ru (×2)": 1, "C to 1 Ru (×2); C to 2 Ru (×3)": 1}}, "search": "The learned potential PET-MAD began 18 scans and 40 guesses with the bonds half made, tried tops in 112 further arrangements of the spectators, and refined the lowest. DFT tried 3 of its lowest paths, and a lower one may exist. Moves between sites, of the spectators too, are taken to be faster than the step.", "known_errors": ["Against 15 barriers of small molecules on Ru, Rh, Ir and NiAl, derived from measurements (three are those of functionals that match molecular beams, one of them RPBE), the mean absolute error was 0.41 eV (46% of the mean size) in rev-vdW-DF2, 0.50 (55%) in r²SCAN+rVV10, 0.35 (39%) in optB88-vdW and 0.16 (18%) in RPBE. On average rev-vdW-DF2 put the 7 from the gas 0.56 eV (77%) too low, the 5 splittings on the surface 0.29 eV (31%) too low and the 3 recombinations 0.28 eV (22%) too high. In rev-vdW-DF2, 29 differences between them of over 0.2 eV (0.87 on average) were 58% off, and 86% had the right sign. So rev-vdW-DF2 missed our pass mark (0.2 eV and 25%, with differences under 50% off and 85% right in sign). RPBE met it. Trends between faces are barely tested. No measured case had a halogen, a precursor or a large ligand, or was on Mo or a silicide.", "That check is of clean faces. Among spectators only two values were checked, water's binding among O on Ru and CO's barrier to burning among O on Rh (with 0.44 of a layer, against the measured 0.5), and the mean absolute error was 0.18 eV (20% of the mean size) in rev-vdW-DF2, 0.33 (37%) in r²SCAN+rVV10, 0.18 (21%) in optB88-vdW and 0.27 (30%) in RPBE. These are too few for a pass.", "A lower arrangement may exist. A fragment that is no step's reactant has seldom had such a start.", "Of 161 random states and tops on covered faces, a search twice as long from another seed found one lower by over 0.1 eV for 29 (18%), by 1.12 eV at most, and only a higher one for 25. It found one for 1 of the 2 that had none.", "In 14 random cases with no spin in the narrower cells, VASP's r²SCAN+rVV10 gave the saddles' heights over their two ends within 0.008 eV of this program's on average (1.0% of their mean size), and 0.04 eV at worst."], "outcome": "The top is a saddle that was converged on DFT's forces, with a negative curvature along its mode. DFT relaxations from its two sides gave the structures before and after it. Those could stop at 0.05 eV/Å, so either may be a shelf and no true minimum.", "top_above_the_reactants_eV": {"covered": {"rev-vdW-DF2": 0.89, "r²SCAN+rVV10": 0.91, "optB88-vdW": 0.98, "RPBE": 1.12, "range": "0.23 eV, 24% of their mean size (0.09 eV without RPBE)"}, "clean": {"rev-vdW-DF2": 0.84, "r²SCAN+rVV10": 0.86, "optB88-vdW": 0.89, "RPBE": 0.94}}, "top_above_the_free_molecule_eV": {"covered": {"rev-vdW-DF2": -0.32, "r²SCAN+rVV10": -0.43, "optB88-vdW": -0.23, "RPBE": 0.4, "range": "0.83 eV, 241% of their mean size (0.20 eV without RPBE)", "signs": "differ, but only by RPBE's"}, "clean": {"rev-vdW-DF2": -0.5, "r²SCAN+rVV10": -0.62, "optB88-vdW": -0.45, "RPBE": 0.09}}, "top_above_the_products_eV": {"covered": {"rev-vdW-DF2": 1.41, "r²SCAN+rVV10": 1.47, "optB88-vdW": 1.51, "RPBE": 1.61, "range": "0.20 eV, 13% of their mean size (0.10 eV without RPBE)"}, "clean": {"rev-vdW-DF2": 1.42, "r²SCAN+rVV10": 1.5, "optB88-vdW": 1.45, "RPBE": 1.45}}, "reaction_energy_eV": {"covered": {"rev-vdW-DF2": -0.51, "r²SCAN+rVV10": -0.56, "optB88-vdW": -0.53, "RPBE": -0.49, "range": "0.07 eV, 13% of their mean size (0.05 eV without RPBE)", "signs": "agree"}, "clean": {"rev-vdW-DF2": -0.58, "r²SCAN+rVV10": -0.64, "optB88-vdW": -0.56, "RPBE": -0.51}}, "rise_of_the_top_from_the_clean_face_eV": {"rev-vdW-DF2": 0.19, "r²SCAN+rVV10": 0.18, "optB88-vdW": 0.22, "RPBE": 0.31, "range": "0.13 eV, 58% of their mean size (0.04 eV without RPBE)", "signs": "agree"}, "rates": {"about": "By transition-state theory, at kT/h over the highest in free energy of the top and the two sides, with no tunnelling, diffusion or count of equivalent paths. Where two fragments meet, a constant is per site, and is to be multiplied by both coverages. The adsorbate's atoms vibrate harmonically on a rigid slab, with imaginary modes and those under 50 cm⁻¹ raised to that, which understates the entropy of what is loosely bound. They leave out the layer's own vibrations and the entropy of its arrangements.", "°C": [200, 300, 400], "forward": {"rev-vdW-DF2_zero_point_change_to_the_top_eV": -0.21, "rev-vdW-DF2_prefactor_over_the_top_at_300_°C_per_s": "1.3e+12", "log10_rate_constant_per_s": {"rev-vdW-DF2": [4.8, 6.1, 7.0], "r²SCAN+rVV10": [4.6, 6.0, 6.9], "optB88-vdW": [3.9, 5.4, 6.4], "RPBE": [2.3, 4.1, 5.3], "range": [2.5, 2.0, 1.7], "range_without_RPBE": [0.9, 0.7, 0.6]}}, "backward": {"rev-vdW-DF2_zero_point_change_to_the_top_eV": -0.06, "rev-vdW-DF2_prefactor_over_the_top_at_300_°C_per_s": "9.7e+12", "log10_rate_constant_per_s": {"rev-vdW-DF2": [-1.4, 1.1, 2.9], "r²SCAN+rVV10": [-2.1, 0.6, 2.5], "optB88-vdW": [-2.5, 0.2, 2.2], "RPBE": [-3.6, -0.7, 1.4], "range": [2.2, 1.8, 1.5], "range_without_RPBE": [1.1, 0.9, 0.7]}}, "from_the_gas": {"about": "Of an ideal gas that is trapped at every collision, and then either leaves or takes this step, on 15 sites a nm². It assumes a free way to where the path begins, which may be a ready hole in the layer, so the real chance may be orders of magnitude lower.", "collisions_per_site_and_s_at_10_Pa": [20000.0, 18000.0, 16000.0], "log10_chance_per_collision_if_the_way_in_is_free": {"rev-vdW-DF2": [0.0, -0.1, -0.2], "r²SCAN+rVV10": [0.0, 0.0, 0.0], "optB88-vdW": [-0.1, -0.3, -0.5], "RPBE": [-6.1, -5.5, -5.0], "range": [6.1, 5.5, 5.0], "range_without_RPBE": [0.1, 0.3, 0.5]}}}, "in_rev-vdW-DF2": {"apart": {"NH3*": "N to 1 Ru", "H*": "H to 2 Ru", "NH2*": "N to 2 Ru"}, "along_the_path": {"before": {"eV_against_the_top_on_the_structures_mesh": -0.89, "parting_N1–H2_Å": 1.03, "bonded": "N to 1 Ru"}, "top": {"eV_against_the_top_on_the_structures_mesh": 0.0, "parting_N1–H2_Å": 1.42, "bonded": "N to 2 Ru; H to 1 Ru"}, "after": {"eV_against_the_top_on_the_structures_mesh": -0.98, "parting_N1–H2_Å": 3.04, "bonded": "N to 2 Ru; H to 3 Ru"}}, "at_the_top": {"bonds_to_the_slab_Å": {"N1–Ru(s)": [2.13, 2.38], "H2–Ru(s)": [1.87]}, "own_bonds_Å": {"N1–H3": 1.03, "N1–H4": 1.03}, "bader_charge_e": -0.21, "bader_charges_e": {"N1": -1.01, "H2": 0.07, "H3": 0.36, "H4": 0.36}, "work_function_eV": {"the_layer_alone": 4.01, "with_it": 3.87}, "wavenumbers_cm-1": "1206i 143 207 249 413 598 796 970 1259 1447 3276 3393", "to_the_nearest_spectators_Å": ["H4–H(l) 3.22", "H4–H(l) 4.22"], "structure_Å": "N1 0.00 0.00 0.82; H2 -1.11 -0.60 0.16; H3 0.25 -0.82 1.38; H4 -0.55 0.66 1.37; Ru(s) -0.38 -0.22 -1.52; Ru(s) 1.65 0.89 -0.19; H(l) -0.06 3.77 2.04; H(l) -4.28 2.38 2.37"}}, "notes": ["Some of the clean face's values are from a cell of another width."], "doubts": ["The barrier to getting through the layer from the gas has no estimate here, and may be what limits this step."], "run_times": ["a search for a fragment's layers with the learned potential PET-MAD (190 atoms): 2,740 s on 16 vCPUs (AMD EPYC).", "anneals by molecular dynamics, and relaxations with a learned potential, and not DFT (136 atoms): 121 s on one shared H100.", "relaxations with a learned potential, and not DFT (136 atoms): 2 s on one shared H100.", "rev-vdW-DF2 relaxation of a slab in our DFT code, 4 runs (136 atoms): 371 to 714 s each on 16 vCPUs (AMD EPYC).", "rev-vdW-DF2 single point on a slab in our DFT code, with a search for lower electronic states, 3 runs (136 to 140 atoms): 202 to 995 s each on 16 vCPUs (AMD EPYC, Intel Xeon).", "a search for a fragment's poses with the learned potential PET-MAD (104 atoms): 125 s on 16 vCPUs (Intel Xeon).", "a search for a step's saddles with the learned potential PET-MAD, 2 runs (104 to 140 atoms): 1,583 to 3,129 s each on 16 vCPUs (Intel Xeon).", "a search for a fragment's poses among spectators with the learned potential PET-MAD (140 atoms): 825 s on 16 vCPUs (Intel Xeon).", "rev-vdW-DF2 search for a saddle and its ends in our DFT code, with the learned potential PET-MAD choosing the steps (140 atoms): 1,707 s on 16 vCPUs (AMD EPYC).", "r²SCAN+rVV10 single point on a slab in our DFT code, with a search for lower electronic states, 2 runs (136 to 140 atoms): 320 to 408 s each on 16 vCPUs (AMD EPYC).", "optB88-vdW single point on a slab in our DFT code, with a search for lower electronic states, 2 runs (136 to 140 atoms): 75 to 300 s each on 16 vCPUs (AMD EPYC, Intel Xeon).", "RPBE single point on a slab in our DFT code, with a search for lower electronic states, 2 runs (136 to 140 atoms): 82 to 98 s each on 16 vCPUs (AMD EPYC, Intel Xeon).", "rev-vdW-DF2 force constants of an adsorbate by finite differences in our DFT code (140 atoms): 875 s on 16 vCPUs (AMD EPYC)."]}